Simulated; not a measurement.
{"formula": "C19H13BrO3S", "space_group": "P-1", "property": "point defect", "of": {"defect": "Br vacancy"}, "method": {"name": "DD-RSH-CAM supercell at one k-point, with the atoms held where r²SCAN+rVV10 left them after a search in PBEsol, and corrected for its size", "program": "VASP 6.6.1, with our DFT code for the band gap and the permittivities, and pydefect 0.10.1 for the correction", "known_error": "Seven anion vacancies' levels were 0.2 eV from measured ones on average."}, "notes": ["Charges from +3 to −1 were calculated, in a supercell of 148 atoms whose images lie 11.6 Å apart. There, at one mean-value k-point, away from Γ, VASP relaxed eight defect structures with PBEsol, and then, with r²SCAN+rVV10, the best at each charge that the defect held. A relaxation stops, often at its first step in the second functional, once it is predicted to gain under 4 meV more in the first or 8 meV in the second, and that gain is counted. One that runs out of steps may have up to 50 meV left. The size correction (after Kumagai and Oba) uses a static permittivity of 2.8 to 3.9 by axis.", "The remaining notes are on the crystal's structure and ground state.", "In a crystal of molecules, the gap in r²SCAN+rVV10 was typically 35 to 45% narrower than by G₀W₀ in our tests."], "caution": "Some of these results are doubtful; see the notes after them.", "values": {"stable_charges": null, "transition_levels": null}, "structure": {"cell": {"a": 6.767, "b": 10.85, "c": 11.089, "alpha": 109.08, "beta": 103.18, "gamma": 91.89}, "sites": [["C", "2i", 0.0184, 0.2287, 0.4026], ["C", "2i", 0.1022, 0.1244, 0.4335], ["C", "2i", 0.1275, 0.3526, 0.4481], ["C", "2i", 0.1948, 0.1844, 0.9051], ["C", "2i", 0.1905, 0.3677, 0.8227], ["C", "2i", 0.2157, 0.1342, 0.0056], ["C", "2i", 0.2141, 0.321, 0.9301], ["C", "2i", 0.2123, 0.4989, 0.8425], ["C", "2i", 0.2583, 0.221, 0.1365], ["C", "2i", 0.2572, 0.4096, 0.064], ["C", "2i", 0.2566, 0.5835, 0.973], ["C", "2i", 0.2795, 0.355, 0.1649], ["C", "2i", 0.2762, 0.5469, 0.0838], ["C", "2i", 0.3023, 0.1442, 0.5092], ["C", "2i", 0.3134, 0.6715, 0.1922], ["C", "2i", 0.3176, 0.7694, 0.1388], ["C", "2i", 0.3264, 0.3724, 0.5253], ["C", "2i", 0.3493, 0.9142, 0.1909], ["C", "2i", 0.4138, 0.2677, 0.554], ["H", "2i", 0.0165, 0.0281, 0.398], ["H", "2i", 0.062, 0.4322, 0.4211], ["H", "2i", 0.1632, 0.119, 0.8033], ["H", "2i", 0.1528, 0.2964, 0.7235], ["H", "2i", 0.1988, 0.0288, 0.9835], ["H", "2i", 0.1953, 0.5376, 0.7628], ["H", "2i", 0.2023, 0.9538, 0.1872], ["H", "2i", 0.2741, 0.1829, 0.2169], ["H", "2i", 0.3099, 0.4197, 0.2661], ["H", "2i", 0.37, 0.0618, 0.5292], ["H", "2i", 0.4128, 0.4686, 0.5603], ["H", "2i", 0.4265, 0.9481, 0.1293], ["H", "2i", 0.4397, 0.9528, 0.2924], ["O", "2i", 0.228, 0.602, 0.3802], ["O", "2i", 0.2526, 0.8382, 0.402], ["O", "2i", 0.2828, 0.7166, 0.0065], ["S", "2i", 0.3256, 0.7112, 0.3598], ["Br", "2i", 0.2482, 0.7976, 0.7089]], "relaxed_in": "r²SCAN+rVV10", "starting_structure": "a measured one from the Crystallography Open Database"}, "ground_state": {"method": "r²SCAN+rVV10", "program": "our DFT code", "energy_above_hull_meV_per_atom": 237, "magnetic_order": "none"}, "notes_on_the_results": {"notes": ["VASP then ran DD-RSH-CAM on three of the defect's structures and on the perfect cell, with the atoms held. Those are the states that were stable in r²SCAN or might become so, and the hybrid hasn't tested any other charge. The valence-band top is the perfect cell's highest level, moved by r²SCAN's step from its k-point to the true top, and the gap of 4.8 eV is DD-RSH-CAM's by our DFT code. DD-RSH-CAM's share of exact exchange falls from 100% at short range to 32% at long range, which is the inverse of the crystal's electronic permittivity, and is half way between at 0.4 Å.", "Its levels in DD-RSH-CAM aren't settled, since not every run finished soundly.", "Counting from the valence-band top, the study from r²SCAN+rVV10's energies, in HSE06's gap of 3.5 eV, has (0/−1) at 2.91 eV. That puts (0/−1) 0.62 eV below HSE06's conduction-band bottom.", "These further numbers aren't settled. By DD-RSH-CAM's own states, at 0 and −1, (0/−1) lies 1.14 eV below the conduction-band bottom."]}, "run_times": {"this_property": ["Our DFT code, r²SCAN DFPT permittivity and Born charges with their ground state (74 atoms, 36 k-points, further k-points of its own for the field's response): 99 s on 16 vCPUs (Intel Xeon).", "Our DFT code, RPA@r²SCAN dielectric matrix at one q-point with its ground state (74 atoms, 2 k-points, 3,104 empty bands, 100 eV screening cutoff): 10 min on 16 vCPUs (Intel Xeon).", "Our DFT code, DD-RSH-CAM single point (74 atoms, 12 k-points): 6.4 min on 32 vCPUs (Intel Xeon).", "Our DFT code, DD-RSH-CAM's screened stand-in single point with band energies (74 atoms, 12 k-points, bands at 1 k-point): 6.7 min on 32 vCPUs (Intel Xeon).", "Our DFT code, r²SCAN single point, 2 runs (74 atoms): 19 s (16 k-points) and 40 s (60 k-points) on 16 vCPUs (Intel Xeon).", "Our DFT code, r²SCAN single point with band energies, 3 runs (74 atoms): from 35 s (16 k-points, bands at 15 k-points) to 62 s (16 k-points, bands at 77 k-points) on 16 vCPUs (Intel Xeon), summing to 2.3 min.", "Our DFT code, HSE06 single point with band energies (74 atoms, 12 k-points, bands at 1 k-point): 4.8 min on 32 vCPUs (Intel Xeon).", "Our DFT code, r²SCAN DFPT Γ-point phonons, permittivity and Born charges with their ground state (74 atoms, 36 k-points, further k-points of its own for the field's response): 12 min on 16 vCPUs (Intel Xeon).", "pydefect, finite-size charge corrections, 9 runs: 2 to 3 s each on 4 vCPUs, summing to 24 s.", "Its runs, timed or not, include those on the perfect crystal, and the semilocal search for the defect's structures."]}}